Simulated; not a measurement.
{"formula": "YbNiIn4", "space_group": "Cmcm", "property": "relaxed structure and formation energy", "method": {"name": "r²SCAN", "program": "dft", "known_error": "On alloys and other crystals with few anions or none in our tests, it missed measured formation enthalpies by 0.05 eV per atom and volumes by 1.5% on average. Its competing phases and elements may have used any of our builds. Put on one zero, their energies agreed within 0.13 meV per atom in nine of ten, but about one magnetic run in fifty ended in another state."}, "notes": ["A learned potential took the relaxation's first steps, and DFT finished it. No distortion of lower symmetry was looked for, except any that an order of spins or orbitals brings, so the crystal may be unstable against one.", "The values with spin–orbit coupling rest on a further run, with no atom moved. All the others leave it out.", "The hull is built from a list of measured and predicted phases of these elements, in the same method. Most of those were relaxed by a learned potential and then loosely by DFT, which in a few left the potential's cell as it was.", "In our tests the cohesive energies of 22 transition metals missed by 0.4 eV per atom on average, and a compound carries its elements' errors in proportion.", "The states at the Fermi level are averaged over about 0.1 eV.", "A label such as In1 counts that element's sites, in the structure's order.", "The formation energy is relative to fcc Yb, ferromagnetic fcc Ni and tetragonal In.", "Our list of phases has no other structure of this formula, so none was compared.", "r²SCAN binds trivalent Yb too weakly, by about 0.6 eV for each Yb atom beyond its usual error, and divalent YbCl₂ by 0.4, in our tests against measurement. It also puts Yb's filled 4f levels too high, which narrows the gap of a compound of divalent Yb or closes it."], "caution": "Some of these results are doubtful; see the notes after them.", "values": {"formation_energy_eV_per_atom": -0.396, "energy_above_hull_meV_per_atom": 5, "cohesive_energy_eV_per_atom": 3.11, "band_gap_eV": 0.0, "states_at_fermi_level_per_eV_per_atom": 0.46, "unenhanced_sommerfeld_coefficient_mJ_per_K2_per_mol_of_atoms": 1.09, "density_g_per_cm3": 8.73, "volume_Å3_per_atom": 21.91, "magnetic_order": "none", "formation_energy_with_spin_orbit_eV_per_atom": -0.399, "band_gap_with_spin_orbit_eV": 0.0, "states_at_fermi_level_with_spin_orbit_per_eV_per_atom": 0.73, "dimensions_of_bonding": 3, "is_polar": false, "nearest_neighbours_Å": {"Ni–In": 2.56, "In–In": 2.95, "Yb–In": 3.24}, "neighbours": {"Yb": "13 In at 3.24 to 3.74 Å and 2 Ni at 3.29 Å", "Ni": "7 In (1 at 2.56, 2 at 2.59 and 4 at 2.72 Å) and 2 Yb at 3.29 Å", "In1": "8 In (4 at 3.08, 2 at 3.11 and 2 at 3.64 Å) and 4 Yb at 3.51 Å [distorted cuboctahedron]", "In2": "1 Ni at 2.56 Å, 8 In (4 at 3.08 and 4 at 3.26 Å) and 3 Yb (1 at 3.24 and 2 at 3.74 Å) [distorted cuboctahedron]", "In3": "3 Ni (1 at 2.59 and 2 at 2.72 Å), 6 In at 2.95 to 3.26 Å and 3 Yb (2 at 3.25 and 1 at 3.44 Å)"}, "lowest_mixture_of_other_formulas": [{"formula": "Yb2NiIn8", "space_group": "P4/mmm", "share_of_atoms": 0.367, "formation_energy_eV_per_atom": -0.417, "structure_is_from": "OQMD"}, {"formula": "Ni2In3", "space_group": "P-3m1", "share_of_atoms": 0.333, "formation_energy_eV_per_atom": -0.223, "structure_is_from": "the Materials Project"}, {"formula": "YbIn2", "space_group": "P6_3/mmc", "share_of_atoms": 0.3, "formation_energy_eV_per_atom": -0.578, "structure_is_from": "the Materials Project"}], "energy_above_that_mixture_meV_per_atom": 5}, "measured": ["Measured at an unlisted temperature: a = 4.398 Å, b = 16.606 Å and c = 7.278 Å (Soviet Physics, Crystallography 33, 602, 1988; COD 1538622). The relaxed volume is 1.1% smaller. In the measured cell, the relaxed fractional coordinates put every atom within 0.01 Å of its measured place.", "Measured: volume 22.15 Å³/atom (diffraction)."], "structure": {"cell": {"a": 4.38, "b": 16.515, "c": 7.27}, "sites": [["Yb", "4c", 0, 0.3756, 0.25], ["Ni", "4c", 0, 0.7266, 0.25], ["In", "4a", 0, 0, 0], ["In", "4c", 0, 0.5716, 0.25], ["In", "8f", 0, 0.1873, 0.0474]], "relaxed_in": "r²SCAN", "before_relaxation": {"source": "a calculated one from the Materials Project", "space_group": "P2_1/m", "cell": {"a": 4.454, "b": 7.405, "c": 8.513, "beta": 104.53}, "sites": [["Yb", "2e", 0.3755, 0.25, 0.7453], ["Ni", "2e", 0.7272, 0.25, 0.4564], ["In", "2a", 0, 0, 0], ["In", "2e", 0.5696, 0.25, 0.141], ["In", "4f", 0.1851, 0.0478, 0.373]]}}, "notes_on_the_results": {"notes": ["The crystal's relaxation began in space group P2_1/m with 12 atoms in the primitive cell, and ended within 0.03 Å of the higher symmetry of space group Cmcm.", "The relaxed crystal is itself among the listed phases, one from the Materials Project, and the Materials Project or the COD lists a sample in its space group.", "No lower state came from starting with parallel or opposed spins.", "Spin–orbit coupling's change in the states at the Fermi level is so large that it may come from a sharp peak in the density of states, and is then unreliable."]}, "run_times": {"relaxation_and_ground_state": ["The learned potential PET-OMat, first guess at the structure, which DFT may not use (12 atoms): 10 s on 4 vCPUs (Intel Xeon).", "r²SCAN single point, 2 runs (12 atoms): 21 s (128 k-points, light settings) and 29 s (45 k-points, spin-polarised) on 4 vCPUs (AMD EPYC).", "r²SCAN single point, 7 runs (spin-polarised, light settings): from 11 s (12 atoms, 128 k-points) to 26 s (24 atoms, 64 k-points) on 16 vCPUs (AMD EPYC), summing to 2.2 min.", "r²SCAN relaxation, 2 runs (12 atoms): 18 s (330 k-points, 3 steps) and 21 s (160 k-points, 7 steps) on 16 vCPUs (AMD EPYC).", "r²SCAN single point (12 atoms, 128 k-points, spin-polarised, light settings): 48 s on 16 vCPUs (AMD EPYC).", "r²SCAN single point with band energies (12 atoms, 162 k-points, bands at 264 k-points): 23 s on 16 vCPUs (AMD EPYC).", "r²SCAN single point with density of states (12 atoms, 72 k-points, 576-point k-mesh for the density of states): 15 s on 16 vCPUs (AMD EPYC).", "r²SCAN+SOC single point with density of states (12 atoms, 72 k-points, 576-point k-mesh for the density of states): 54 s on 16 vCPUs (AMD EPYC).", "Together these used 87 vCPU-minutes."]}}